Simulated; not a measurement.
{"formula": "Bi2CuIrO6", "space_group": "P-1", "property": "Bader charges", "method": {"name": "r²SCAN+U (U = 3 eV on Cu), with Bader's analysis of the density", "program": "our DFT code", "known_error": "In our tests on over 100 crystals, our DFT code's and VASP's mean charges of an element differed by 0.01 e in the median, and by about 0.3 e at most, in perchlorates, where our DFT code's match a calculation with all the electrons."}, "notes": ["Sites are numbered by element in the order of the structure's list, and are given only where an element's atoms differ by 0.05 e or more.", "A Bader charge is not an oxidation state: in a salt it's usually smaller, and in an alloy it also counts how the atoms share the space.", "Our own script averages the atoms' charges, and gives any maximum of the density on a bond between two like atoms of a non-metal or metalloid to those atoms.", "Electrons between the atoms, as in an electride, count as an atom's unless the density has a maximum there.", "The values leave out spin–orbit coupling.", "The remaining notes are on the crystal's structure and ground state.", "The magnetic orders were compared without spin–orbit coupling, which is strong on Ir, and can change which is lowest.", "r²SCAN+U can choose the wrong magnetic order, or give one to a crystal that really has none.", "With a U, an order of the d orbitals can distort a crystal far more than it really does."], "caution": "The crystal's structure or ground state is in some doubt; see the notes after the results.", "values": {"mean_charges_e": {"Bi": 1.97, "Cu": 1.1, "Ir": 1.72, "O": -1.13}, "charges_of_unlike_sites_e": {"Ir1": 1.69, "Ir2": 1.76, "O1": -1.13, "O2": -1.13, "O3": -1.15, "O4": -1.09, "O5": -1.13, "O6": -1.13}, "mean_basin_volumes_Å3": {"Bi": 17.0, "Cu": 10.2, "Ir": 12.0, "O": 11.7}}, "structure": {"cell": {"a": 5.552, "b": 6.038, "c": 7.561, "alpha": 89.93, "beta": 88.2, "gamma": 84.14}, "sites": [["Bi", "2i", 0.009, 0.4299, 0.7634], ["Bi", "2i", 0.482, 0.074, 0.266], ["Cu", "1a", 0, 0, 0], ["Cu", "1h", 0.5, 0.5, 0.5], ["Ir", "1b", 0, 0, 0.5], ["Ir", "1e", 0.5, 0.5, 0], ["O", "2i", 0.1108, 0.0412, 0.7474], ["O", "2i", 0.1634, 0.267, 0.4334], ["O", "2i", 0.2016, 0.3399, 0.0246], ["O", "2i", 0.2925, 0.7736, 0.0686], ["O", "2i", 0.3426, 0.8328, 0.4726], ["O", "2i", 0.3913, 0.5513, 0.748]], "relaxed_in": "r²SCAN+U (U = 3 eV on Cu)", "starting_structure": "a calculated one from the Alexandria database"}, "ground_state": {"method": "r²SCAN+U", "program": "our DFT code", "energy_above_hull_meV_per_atom": 97, "magnetic_order": "ferrimagnetic"}, "notes_on_the_results": {"notes": ["The remaining notes are on the crystal's structure and ground state.", "The crystal's relaxation began in space group P2_1/c with 20 atoms in the primitive cell, and didn't keep that symmetry.", "The crystal comes out as a metal with its U, which suits insulators: a U favours moments, and an order of charges or orbitals that would open a gap can be missed.", "Spin–orbit coupling takes the ground state's density of states at the Fermi level from 0.15 to 0.26 per eV per atom."]}, "run_times": {"this_property": ["Our DFT code, r²SCAN+U single point with Bader charges (40 atoms, 180 k-points, spin-polarised): 18 min on 16 vCPUs (AMD EPYC)."]}}